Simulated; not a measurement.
{"formula": "CaMo0.75Fe0.25O3", "space_group": "Pnma", "property": "random alloy", "of": {"alloy": "CaMo1-xFexO3", "x": 0.25}, "method": {"name": "r²SCAN+U (U = 2.7 eV on Mo and 2.5 eV on Fe) on a special quasirandom cell of 80 atoms, at 0 K and without the entropy of mixing; the gap is HSE06's without spin–orbit coupling, from that cell's highest filled level to its lowest empty one", "program": "The DFT code, and icet 4.0 for the arrangement", "known_error": "In our tests on 44 magnetic insulators of 3d metals, HSE06 missed the measured gap, mostly an edge of absorption, by 0.7 eV on average, and was usually too wide."}, "notes": ["The gap is that of one small arrangement, whose outermost levels may lie on a few atoms, so it can differ in a larger cell.", "In our tests two codes' mixing energies differed by up to 1.3 meV per atom, which here would be 0.03 eV in the interaction parameter.", "HSE06 can hold up the moments of an open d shell, and open a false gap in a compound that is really a metal, or make a real gap far too wide.", "r²SCAN+U can choose the wrong magnetic order for an end member, or give one to a crystal that really has none.", "The cell holds only 4 Fe atoms, so it is a rough stand-in for a random alloy.", "The distances are means over each shared site's 6 nearest atoms.", "The formation energy is relative to fcc Ca, Mo's fitted energy, Fe's fitted energy and O₂'s fitted energy."], "caution": "Some of these results are doubtful; see the notes after them.", "values": {"band_gap_eV": 0.83, "mixing_energy_meV_per_atom": -59.2, "interaction_parameter_eV_per_shared_site": -1.578, "formation_energy_eV_per_atom": -2.59, "net_spin_moment_μB_per_atom": null, "mean_sizes_of_spin_moments_in_atomic_spheres_μB": {"Mo": 0.81, "Fe": 3.91}, "density_g_per_cm3": 4.9, "volume_Å3_per_atom": 11.79, "volume_above_vegards_law_percent": 1.1, "mean_nearest_neighbour_distances_Å": {"Mo–O": 2.01, "Fe–O": 2.04}}, "structure": {"cell": {"a": 5.61, "b": 7.75, "c": 5.425}, "sites": [["Ca", "4c", 0.0528, 0.25, 0.4872], [{"Mo": 0.75, "Fe": 0.25}, "4a", 0, 0, 0], ["O", "4c", 0.469, 0.25, 0.5933], ["O", "8d", 0.2046, 0.5484, 0.6998]], "relaxed_in": "r²SCAN+U", "starting_structure": "one between the relaxed CaMoO3 and CaFeO3, both begun in the structure of CaMoO3, which is a measured one from the Crystallography Open Database"}, "ground_state": {"method": "r²SCAN+U", "program": "dft", "energy_above_hull_meV_per_atom": 9}, "notes_on_the_results": {"notes": ["One of its two starts of the spins gave no result, and may have been far lower, so its energies are only upper limits.", "Among measured and predicted phases the hull is of CaMoO3 (P2_1/c), Ca2Fe2O5 (Pnma) and CaMoO4 (I4_1/a), and lies 68 meV per atom below the end members in this structure, from which the mixing energy is taken.", "The cell's spins were started in the antiferromagnetic order that was found for CaMoO3, with its ions' orbitals filled as in the end members. Another cell, which was started in CaFeO3's order, gave no result. No other start was tried, so a lower state may exist, and a real alloy's spins may be disordered. The mixing energy is taken from each end member's own lowest state, which for CaFeO3 is ferromagnetic.", "The structure is the supercell's average, in CaMoO3's symmetry, and the atoms lie up to 0.14 Å from its sites. A learned potential took the relaxation's first steps, and DFT finished it.", "The cell's net moment of 0.02 μB per atom doesn't count as a value, since it may depend on this one arrangement, and on how its spins were started."]}, "run_times": {"this_property": ["r²SCAN+U single point, 17 runs (20 atoms): from 10 s (24 k-points, spin-polarised, light settings) to 81 s (192 k-points, spin-polarised) on 4 vCPUs, summing to 8.2 min.", "r²SCAN+U single point, 17 runs (spin-polarised): from 10 s (20 atoms, 90 k-points, light settings) to 39 s (40 atoms, 48 k-points, light settings) on 16 vCPUs (AMD EPYC), summing to 6.4 min.", "r²SCAN+U search for the lowest filling of the orbitals, 4 runs (20 atoms, 18 k-points, spin-polarised, light settings): 15 s to 10 min each on 4 vCPUs (AMD EPYC), summing to 11 min.", "r²SCAN+U relaxation, 2 runs (20 atoms, spin-polarised): 47 s (72 k-points, 9 steps) and 92 s (36 k-points, 15 steps) on 4 vCPUs.", "r²SCAN+U relaxation (20 atoms, 90 k-points, spin-polarised, 12 steps): 80 s on 16 vCPUs (AMD EPYC).", "r²SCAN+U relaxation (20 atoms, 90 k-points, spin-polarised, 7 steps): 5 s on one H100 GPU.", "r²SCAN+U single point with band energies, 4 runs (20 atoms, 180 k-points, spin-polarised): from 44 s (bands at 8 k-points) to 3.4 min (bands at 92 k-points) on 4 vCPUs, summing to 6.3 min.", "r²SCAN+U single point with band energies (20 atoms, 180 k-points, bands at 27 k-points, spin-polarised): 46 s on 16 vCPUs (Intel Xeon).", "r²SCAN+U single point with band energies (20 atoms, 180 k-points, bands at 15 k-points, spin-polarised): 3 s on one H100 GPU.", "The learned potential PET-OMat, first guess at the structure, which DFT may not use (20 atoms): 10 s on 4 vCPUs (AMD EPYC).", "r²SCAN+U single point, 14 runs (20 atoms): from 12 s (24 k-points, spin-polarised, light settings) to 23 s (54 k-points, spin-polarised) on 4 vCPUs, summing to 4.2 min.", "r²SCAN+U single point, 26 runs (spin-polarised): from 11 s (20 atoms, 144 k-points, light settings) to 25 min (80 atoms, 5×5×5 k-mesh) on 16 vCPUs, summing to 37 min.", "r²SCAN+U relaxation, 5 runs (spin-polarised): from 16 s (20 atoms, 96 k-points, 6 steps) to 20 min (80 atoms, 60 k-points, 5 steps) on 16 vCPUs, summing to 23 min.", "r²SCAN+U relaxation (80 atoms, 60 k-points, spin-polarised, 7 steps): 12 min on 32 vCPUs (AMD EPYC).", "r²SCAN+U single point with band energies, 6 runs (spin-polarised): from 26 s (20 atoms, 400 k-points, bands at 27 k-points) to 26 min (80 atoms, 5×5×5 k-mesh, bands at 119 k-points) on 16 vCPUs, summing to 54 min.", "The learned potential PET-OMat, relaxations of the shaken end members, with the choice of their supercell (80 atoms): 30 s on 4 vCPUs (AMD EPYC).", "icet and the learned potential PET-OMat, search for a special quasirandom structure, and its relaxation to start DFT from (80 atoms): 39 s on 4 vCPUs (AMD EPYC).", "r²SCAN+U relaxation, with its SCF unconverged (80 atoms, 60 k-points, spin-polarised): 36 min on 32 vCPUs (Intel Xeon).", "r²SCAN+U relaxation, unconverged (80 atoms, 60 k-points, spin-polarised, 6 steps): 7.8 h on 32 vCPUs (Intel Xeon).", "r²SCAN+U single point, with its SCF unconverged, 2 runs (80 atoms, 5×5×5 k-mesh, spin-polarised): 72 min to 2.5 h each on 32 vCPUs (Intel Xeon).", "r²SCAN+U single point, out of memory (80 atoms, 5×5×5 k-mesh, spin-polarised): 19 s on 32 vCPUs (Intel Xeon).", "r²SCAN+U relaxation, unconverged (80 atoms, 60 k-points, spin-polarised, 7 steps): 38 min on 16 vCPUs (AMD EPYC).", "HSE06 single point with band energies, 2 runs (80 atoms, 8 k-points, bands at 1 k-point, spin-polarised): 7.3 to 10 min each on 32 vCPUs (Intel Xeon).", "PBEsol+U single point, 2 runs (80 atoms, 4 k-points, spin-polarised): 18 to 24 s each on 16 vCPUs.", "PBEsol+U search for the lowest filling of the orbitals (80 atoms, 4 k-points, spin-polarised, light settings): 3.8 min on 16 vCPUs (AMD EPYC).", "Together these used 448 vCPU-hours and 9 s of an H100.", "Its runs, timed or not, include those on its pure end members."]}}